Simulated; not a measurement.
{"formula": "GdScO3", "space_group": "Pnma", "property": "relaxed structure and ground state", "method": {"name": "r²SCANh", "program": "dft", "in_general": "The crystal is relaxed with density functional theory in a plane-wave PAW code, using r²SCANh, a hybrid of r²SCAN with a tenth of exact exchange, with spin. DFT starts from a learned potential's guess (PET-MAD or PET-OMat) where that lies near the starting structure, and from the starting structure too where the guess goes far. A few collinear magnetic orders are tried wherever a moment survives, and the relaxation keeps the starting symmetry unless such an order lowers it. All this is at 0 K, for perfectly ordered crystals, without zero-point energy, spin–orbit coupling, a Hubbard U or long-range dispersion forces. Here r²SCAN relaxes each crystal first and searches its magnetic orders. r²SCANh then relaxes it again on a coarser k-mesh, and its energy is corrected to the usual mesh by the change that r²SCAN shows between the two. That leaves an error of about 2 meV per atom in an insulator, and up to 20 in a metal. Where both functionals give a crystal no moments and a gap of over 0.15 eV, and r²SCAN shows that the coarser mesh displaces its structure, that is corrected in the same way."}, "values": {"volume_Å3_per_atom": 12.46, "density_g_per_cm3": 6.67, "formation_energy_eV_per_atom": -3.825, "band_gap_eV": 5.85, "least_direct_gap_eV": 5.85, "magnetic_order": "antiferromagnetic", "net_spin_moment_μB_per_formula_unit": 0.0, "largest_atomic_spin_moment_μB": 6.87}, "structure": {"cell": {"a": 5.741, "b": 7.933, "c": 5.473}, "sites": [["Gd", "4c", 0.0604, 0.25, 0.482], ["Sc", "4a", 0, 0, 0], ["O", "4c", 0.4499, 0.25, 0.6216], ["O", "8d", 0.1957, 0.5636, 0.6933]], "relaxed_in": "r²SCANh", "starting_structure": "a measured one from the Crystallography Open Database", "before_relaxation": {"space_group": "Pnma", "cell": {"a": 5.742, "b": 7.926, "c": 5.482}, "sites": [["Gd", "4c", 0.0594, 0.25, 0.4839], ["Sc", "4a", 0, 0, 0], ["O", "4c", 0.4494, 0.25, 0.6201], ["O", "8d", 0.1956, 0.5623, 0.6927]]}}, "measured": ["Measured at an unlisted temperature: a = 5.742 Å, b = 7.926 Å and c = 5.482 Å (Zhurnal Neorganicheskoi Khimii 32, 2087, 1987; COD 1539552). The relaxed volume is 0.1% smaller. In the measured cell, the relaxed fractional coordinates put every atom within 0.02 Å of its measured place."], "notes_on_the_results": {"notes": ["Relaxed GdScO₃: space group Pnma, 20 atoms in the primitive cell, 12.46 Å³ per atom, 6.67 g/cm³", "Neighbours: Gd has 8 O at 2.26 to 2.85 Å [1 more O at 3.36 Å]. Sc has 6 O (2 at 2.08, 2 at 2.10 and 2 at 2.11 Å) [ScO₆ octahedron]. O1 has 2 Sc at 2.11 Å and 2 Gd at 2.26 and 2.36 Å. O2 has 2 Sc at 2.08 and 2.10 Å and 3 Gd (1 at 2.30, 1 at 2.58 and 1 at 2.85 Å). The shortest Gd–Sc distance is 3.21 Å, Gd–Gd 3.83 Å and Sc–Sc 3.97 Å.", "Formation energy: −3.825 eV per atom, from ferromagnetic hcp Gd (space group P6_3/mmc), hcp Sc (space group P6_3/mmc, ferromagnetic in the lowest state that our search found in r²SCANh, unlike the real metal; the moments lower it by about 75 meV per atom) and O₂ molecules.", "Magnetism: antiferromagnetic, with no net moment. Spins are opposed in all of the Gd–Gd pairs at 3.83 Å and in all at 4.03 Å. The spins form alternating (110) layers, 2.3 Å apart. The pairs that O bridges at over 140° are Gd–O–Gd at 5.29 Å (154°), all parallel. The moments within atomic spheres, whose radii are about 0.4 of each atom's shortest bond and so grow with it, are Gd ±6.87 μB. r²SCAN searched the magnetic orders from 14 collinear starts, and its best with opposed spins was then relaxed in r²SCANh, as were parallel spins. In r²SCANh it lies 1.2 meV per Gd below them. In r²SCAN itself, the best order with opposed spins lies 1.6 meV per Gd below parallel spins.", "r²SCAN had relaxed the crystal to 12.51 Å³ per atom.", "Band gap (r²SCANh): 5.85 eV, direct, at Γ. On this structure r²SCAN's gap is 4.63 eV, and direct."]}, "run_times": {"this_calculation": ["r²SCAN single point, 10 runs (20 atoms, spin-polarised): from 9 s to 31 s (both of those: 24 k-points, light settings) on 4 vCPUs, summing to 2.8 min.", "r²SCAN single point, 14 runs (spin-polarised): from 9 s (40 atoms, 12 k-points, light settings) to 81 s (20 atoms, 150 k-points) on 16 vCPUs, summing to 4.7 min.", "r²SCAN relaxation (20 atoms, 36 k-points, spin-polarised, 6 steps): 14 s on 16 vCPUs (Intel Xeon).", "r²SCANh single point, 2 runs (20 atoms, 18 k-points, spin-polarised): 29 to 45 s each on 16 vCPUs (AMD EPYC).", "PBEsol+U single point, 2 runs (20 atoms, 18 k-points, spin-polarised): 7 to 9 s each on 4 vCPUs (AMD EPYC).", "r²SCANh single point, 2 runs (20 atoms, 18 k-points, spin-polarised): 1.9 to 3.1 min each on 16 vCPUs.", "r²SCANh relaxation, 2 runs (20 atoms, 18 k-points, spin-polarised): 49 s (4 steps) and 81 s (5 steps) on 16 vCPUs (AMD EPYC).", "r²SCAN single point with band energies, 2 runs (20 atoms, 150 k-points, spin-polarised): 34 s (bands at 4 k-points) and 53 s (bands at 70 k-points) on 16 vCPUs.", "r²SCANh single point with band energies (20 atoms, 24 k-points, bands at 2 k-points, spin-polarised): 78 s on 16 vCPUs (Intel Xeon).", "Together these used 4.5 vCPU-hours."]}}